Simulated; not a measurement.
{"formula": "NiTe4O12", "space_group": "P1", "property": "orbital make-up of the electronic states", "method": {"name": "r²SCAN+U (U = 2.4 eV on Ni), with Löwdin's projections of the states", "program": "our DFT code", "known_error": "In our tests on eleven compounds of Cr to Ni, VASP's U, which acts on other orbitals than our DFT code's, gave the d states 1 to 9 points more of the valence edge, in one made the lowest empty state another band's, and moved the d states' centre up by up to 0.4 eV and the anion's p down by up to 0.6 in the five where those were compared, while another choice of orbitals often changes a share by 10 to 60% of itself."}, "notes": ["Our DFT code projects the states on free atoms' orbitals, made orthogonal by Löwdin's method, and our own script averages over energy, so counts and shares are approximate.", "A shell's centre is the mean energy of the middle 80% of its filled states, over all its element's atoms, and its marks are the means around their 10% and 90% points. Its count includes its share of the bonds, so a formally empty shell has one too.", "What a shell has below the lowest energy that is counted, as in the 2s bands of N, O and F, is left out, so its count can be short.", "Energies are from the valence-band top, and states are counted down to −12 eV, or −17 for Te 5s. A shell may have gaps between its marks, so its centre is a mean and needn't be a level. Weight in a distant band can pull a mark far out, and the centre too.", "The U lowers the filled states of the shell that it acts on and raises the empty ones, so these figures depend on its size.", "The shares of the highest filled and the lowest empty state are means over any states that are degenerate with them. Those within 0.3 eV can differ, since a flatter band nearby can outweigh that state.", "The rest of the states lies in shells that aren't named, such as most elements' outer s, or in no orbital, as between the atoms. Most metals' empty p shells aren't projected on, so their neighbours' counts and shares take in part of that weight.", "These states are calculated without spin–orbit coupling, which would split Te 5p.", "The remaining notes are on the crystal's structure and ground state.", "In our tests on oxides of divalent Mn or Ni, the gap in r²SCAN with a U was mostly too narrow, by up to 1.8 eV.", "r²SCAN+U can choose the wrong magnetic order, or give one to a crystal that really has none."], "caution": "The crystal's structure or ground state is in some doubt; see the notes after the results.", "values": {"filled_shells": {"Ni 3d": {"electrons_per_atom": 8.2, "centre_eV": -3.35, "lower_mark_eV": -6.0, "upper_mark_eV": -1.6}, "Te 5s": {"electrons_per_atom": 0.9, "centre_eV": -10.22, "lower_mark_eV": -13.2, "upper_mark_eV": -1.8}, "Te 5p": {"electrons_per_atom": 1.3, "centre_eV": -6.82, "lower_mark_eV": -9.3, "upper_mark_eV": -3.7}, "O 2p": {"electrons_per_atom": 4.9, "centre_eV": -3.83, "lower_mark_eV": -7.6, "upper_mark_eV": -1.8}}, "shares_within_0.3_eV_of_the_valence_band_top_percent": {"O 2p": 68, "Te 5s": 23, "Te 5p": 4, "Ni 3d": 2, "the rest": 4}, "shares_within_0.3_eV_of_the_conduction_band_bottom_percent": {"O 2p": 54, "Te 5s": 30, "Te 5p": 5, "Ni 3d": 1, "the rest": 10}, "shares_of_the_highest_filled_state_percent": {"O 2p": 69, "Te 5s": 24, "Te 5p": 2, "Ni 3d": 1, "the rest": 4}, "shares_of_the_lowest_empty_state_percent": {"O 2p": 56, "Te 5s": 29, "Te 5p": 4, "Ni 3d": 1, "the rest": 9}, "other_spins_edge_below_the_valence_band_top_eV": 0.01, "other_spins_edge_above_the_conduction_band_bottom_eV": 0.02, "top_and_bottom_have_opposite_spins": false}, "structure": {"cell": {"a": 5.043, "b": 5.523, "c": 7.533, "alpha": 84.01, "beta": 89.8, "gamma": 89.4}, "sites": [["Ni", "1a", -0.0008, 0.0019, 0.0007], ["Te", "1a", 0.0099, 0.3954, 0.6948], ["Te", "1a", 0.0235, 0.4051, 0.2242], ["Te", "1a", 0.4992, 0.8822, 0.6976], ["Te", "1a", 0.5105, 0.8741, 0.2154], ["O", "1a", 0.1258, 0.3436, 0.9294], ["O", "1a", 0.1802, 0.0167, 0.2432], ["O", "1a", 0.2054, 0.6895, 0.6274], ["O", "1a", 0.3004, 0.1798, 0.6201], ["O", "1a", 0.3651, 0.5568, 0.2704], ["O", "1a", 0.3626, 0.8589, 0.942], ["O", "1a", 0.6372, 0.8965, 0.4552], ["O", "1a", 0.686, 0.1556, 0.1241], ["O", "1a", 0.7066, 0.5879, 0.767], ["O", "1a", 0.806, 0.0743, 0.7616], ["O", "1a", 0.8228, 0.7072, 0.1313], ["O", "1a", 0.8693, 0.41, 0.4631]], "relaxed_in": "r²SCAN+U (U = 2.4 eV on Ni)", "starting_structure": "a calculated one from the Alexandria database"}, "ground_state": {"method": "r²SCAN+U", "program": "our DFT code", "energy_above_hull_meV_per_atom": 108, "magnetic_order": "ferromagnetic", "kind_of_order_is_decided_in_this_method": false}, "notes_on_the_results": {"notes": ["The remaining notes are on the crystal's structure and ground state.", "The magnetic order is undecided, since the lowest states are too close to rank with confidence."]}, "run_times": {"this_property": ["Our DFT code, r²SCAN+U single point with density of states (17 atoms, 144 k-points, 880-point k-mesh for the density of states, spin-polarised): 4.0 min on 16 vCPUs (AMD EPYC)."]}}